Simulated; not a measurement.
{"formula": "Rb4CdCl6", "space_group": "R-3c", "property": "relaxed structure and formation energy", "method": {"name": "r²SCAN+rVV10", "program": "dft", "known_error": "On compounds with a large volume per atom in our tests, it missed measured formation enthalpies by 0.06 eV per atom and volumes by 1.7% on average. Its competing phases and elements may have used one too. Put on one zero, their energies agreed within 0.13 meV per atom in nine of ten, but about one magnetic run in fifty ended in another state."}, "notes": ["A learned potential took the relaxation's first steps, and DFT finished it. No distortion of lower symmetry was looked for, except any that an order of spins or orbitals brings, so the crystal may be unstable against one.", "The hull is built from a list of measured and predicted phases of these elements, in the same method. Most of those were relaxed by a learned potential and then loosely by DFT, which in a few left the potential's cell as it was.", "A label such as Rb1 counts that element's sites, in the structure's order.", "The formation energy is relative to bcc Rb, hcp Cd and Cl₂ molecules.", "The gap of a halide in r²SCAN+rVV10 is typically 25 to 35% too narrow, by our tests."], "structure": {"cell": {"a": 12.319, "c": 15.5}, "sites": [["Rb", "6a", 0, 0, 0.25], ["Rb", "18e", 0.374, 0, 0.25], ["Cd", "6b", 0, 0, 0], ["Cl", "36f", 0.0281, 0.1884, 0.401]], "relaxed_in": "r²SCAN+rVV10", "before_relaxation": {"source": "a measured one from the Crystallography Open Database", "space_group": "R-3c", "cell": {"a": 12.442, "c": 15.564}, "sites": [["Rb", "6a", 0, 0, 0.25], ["Rb", "18e", 0.3726, 0, 0.25], ["Cd", "6b", 0, 0, 0], ["Cl", "36f", 0.0276, 0.186, 0.4017]]}}, "values": {"formation_energy_eV_per_atom": -2.093, "energy_above_hull_meV_per_atom": 0, "cohesive_energy_eV_per_atom": 3.23, "band_gap_eV": 4.66, "gap_is_direct": false, "least_direct_gap_eV": 4.72, "density_g_per_cm3": 3.26, "volume_Å3_per_atom": 30.86, "magnetic_order": "none", "dimensions_of_bonding": 3, "is_polar": false, "nearest_neighbours_Å": {"Cd–Cl": 2.66, "Rb–Cl": 3.19}, "neighbours": {"Rb1": "6 Cl at 3.19 Å [distorted RbCl₆ trigonal prism]", "Rb2": "8 Cl at 3.30 to 3.43 Å", "Cd": "6 Cl at 2.66 Å [CdCl₆ octahedron]", "Cl": "1 Cd at 2.66 Å and 5 Rb at 3.19 to 3.43 Å"}, "shortest_distances_of_other_pairs_Å": {"Rb–Cd": 3.87}, "lowest_mixture_of_other_formulas": [{"formula": "RbCl", "space_group": "Pm-3m", "share_of_atoms": 0.545, "formation_energy_eV_per_atom": -2.282, "structure_is_from": "the Materials Project"}, {"formula": "RbCdCl3", "space_group": "Pnma", "share_of_atoms": 0.455, "formation_energy_eV_per_atom": -1.829, "structure_is_from": "the Materials Project"}], "energy_above_that_mixture_meV_per_atom": -16}, "measured": ["Measured at an unlisted temperature: a = 12.442 Å and c = 15.564 Å (Kristallografiya 37, 815, 1992; COD 1537115). The relaxed volume is 2.4% smaller. In the measured cell, the relaxed fractional coordinates put every atom within 0.03 Å of its measured place.", "The measured enthalpy of formation is −2.054 eV per atom, by solution calorimetry, taken here to be of the form with space group R-3c (Qiao et al., The Journal of Chemical Thermodynamics, 2020).", "A measured enthalpy of formation is usually for about 298 K, and from the elements in their standard states. It includes zero-point motion and the heat that the compound and its elements take up from 0 K, which a calculated formation energy leaves out.", "Measured: formation enthalpy -2180 kJ/mol, or -2.054 eV per atom (by solution calorimetry).", "Measured: formation enthalpy -2180 kJ/mol (by solution calorimetry).", "Measured: volume 31.61 Å³/atom (diffraction)."], "notes_on_the_results": {"notes": ["The RbCl in the mixture lies 5 meV per atom below its usual form, which is in space group Fm-3m (COD 9009736).", "Learned potentials relaxed some other structures of this formula and put them higher, and DFT didn't calculate them. The nearest is in space group C2/c, and is estimated to lie about 165 meV per atom higher.", "The relaxed crystal is itself among the listed phases, one from the Materials Project, and the Materials Project or the COD lists a sample in its space group.", "No moments survive from a start with parallel spins.", "The band gap is indirect, from the zone-boundary point k = (0, 0.5, 1) to Γ. The least direct gap lies at Γ. Here k is in the reciprocal axes of the conventional cell."]}, "run_times": {"relaxation_and_ground_state": ["The learned potential PET-MAD, first guess at the structure, which DFT may not use (22 atoms): 12 s on 4 vCPUs (AMD EPYC).", "r²SCAN+rVV10 single point, 2 runs (22 atoms): 9 s (54 k-points) and 11 s (3×3×3 k-mesh, spin-polarised) on 16 vCPUs (AMD EPYC).", "r²SCAN+rVV10 relaxation (22 atoms, 3×3×3 k-mesh, 5 steps): 14 s on 16 vCPUs (AMD EPYC).", "r²SCAN+rVV10 single point with band energies, 2 runs (22 atoms, 3×3×3 k-mesh): 10 s (bands at 9 k-points) and 12 s (bands at 28 k-points) on 16 vCPUs (AMD EPYC).", "Together these used 16 vCPU-minutes."]}}